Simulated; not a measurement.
{"material": "P4₂/mnm TaO₂(100) on Fm-3m Au(111)", "family": "joints between two conductors", "design": {"substrate": "Au", "film": "TaO2", "fit": 1}, "method": "One abrupt interface between two stoichiometric slabs in vacuum, at 0 K, with the film strained to the substrate. Each crystal was relaxed beforehand in r²SCAN+rVV10 in VASP. The learned potential PET-MAD ranked its faces and endings, and with D3 chose the arrangement, and but for a ferromagnet set the film's thinning and inner displacements and each slab's far face, which DFT holds as they are. r²SCAN+rVV10 in our DFT code (PAW, 480 eV, dipole correction) relaxed up to 6 Å on each side of the interface, and the same atoms of each slab alone, for up to three pairs of endings. The values are those of the pair with the highest work of separation less what its two cuts cost in the potential.", "check_against_measurements": {"summary": "The works were compared with published values for 30 pairs. The 6 pairs of solid elements, whose values rest on estimated surface energies, were 0.27 J/m² off (root mean square), but the 24 of a metal on a carbide, nitride or boride, mostly measured as liquid drops and then raised by 28% (the median by which the solid metals' calculated surface energies exceed their liquids' measured surface tensions), were 1.3 J/m² too high on average, and their differences hardly beat predicting none (1.15 against 1.26 J/m²). The work functions of 41 faces, nearly all of elements, were 0.31 eV off, and 0.11 eV too low on average. Works between other compounds, and the distance, are unchecked. About a fifth of the library was added after this comparison: most of its magnets, ordered alloys and semimetals, every crystal of over 24 atoms, and those with Pr, Nd or a noble gas.", "properties": {"work of separation": {"bar": "missed, with an error in a change of 1.18 J/m², against a bar of 0.45 and 1.44 for predicting no change", "least_change_taken_as_resolved": "1.45 J/m²"}, "contact potential": {"bar": "missed, with an error in a change of 0.41 eV, against a bar of 0.30 and 0.82 for predicting no change", "least_change_taken_as_resolved": "0.45 eV"}}}, "warnings": ["Nothing tests whether the two crystals would react, or whether this interface could be grown. Other faces, endings or oxygen contents can give very different values."], "caution": "Some of these results are doubtful; see the notes after them.", "substrate": {"formula": "Au", "space_group": "Fm-3m", "lattice_lengths_A": [4.112, 4.112, 4.112], "face": "(111)", "cells_in_the_ending": 1, "outer_planes_before_relaxing": "Au, Au at 2.4 Å", "bare_work_function_eV": 5.16}, "film": {"formula": "TaO2", "space_group": "P4_2/mnm", "lattice_lengths_A": [4.948, 4.948, 2.853], "face": "(100)", "cells_in_the_ending": 1, "outer_planes_before_relaxing": "O, Ta at 1.1 Å, O at 2.1 Å, O at 2.5 Å", "bare_work_function_eV": 4.26}, "fit": "2 cells of TaO₂(100) on 4 of Au(111), with [01-1] along [10-1], in 29.3 Å² and 50 atoms; the film is strained by +1.9% and +1.8% in the plane and −2.7% along its normal", "values": {"work_of_separation_J_per_m2": 0.77, "shortest_distance_across_A": 2.58, "contact_potential_eV": -0.9}, "standard_errors": {}, "definitions": {"work_of_separation_J_per_m2": "The energy to part the interface into two relaxed slabs, with the film still strained.", "shortest_distance_across_A": "The shortest distance between an atom of the substrate and one of the film.", "contact_potential_eV": "The film's work function less the substrate's, on the bare faces that join."}, "search": ["the learned potential PET-MAD, with D3's dispersion, relaxed 32 placings, and has a work of separation of 0.70 J/m² for this one", "TaO₂ ends, before relaxing and in one cell of its face, in O, Ta at 1.1 Å, O at 2.1 Å, O at 2.5 Å"], "other_endings": [], "bonding": "shortest distance across 2.58 Å (O–Au, the film's atom first); contacts within 1.17 times their covalent radii and 0.7 Å of both atoms' shortest: Ta–Au 3.4 per nm² at 2.60 Å", "structure": {"cell_A": [[5.815, 0.0, 0.0], [-2.907, 5.036, 0.0], [0.0, 0.0, 38.4]], "symbols": "Au Au Au Au Au Au Au Au Au Au Au Au Au Au Au Au Au Au Au Au O Ta O O Ta O O Ta O O Ta O O Ta O O Ta O O Ta O O Ta O O Ta O O Ta O", "substrate_atoms": 20, "positions_from_the_learned_potential_A": [[0.0, 1.68, 7.51], [2.91, 5.03, 9.94], [1.45, 0.84, 12.31], [-0.01, 1.67, 14.7], [2.9, 5.03, 17.19], [-1.45, 4.19, 7.51], [4.36, 2.51, 9.94], [0.0, 3.36, 12.31], [-1.47, 4.19, 14.7], [4.32, 2.49, 17.33], [2.91, 1.68, 7.51], [0.0, 5.03, 9.94], [4.36, 0.84, 12.31], [2.93, 1.69, 14.69], [0.01, 5.03, 16.97], [1.46, 4.19, 7.51], [1.45, 2.51, 9.94], [2.91, 3.36, 12.31], [1.46, 4.2, 14.67], [1.47, 2.52, 16.97], [0.11, 1.72, 30.89], [1.14, 0.64, 29.65], [-0.0, 5.01, 28.86], [2.8, 4.95, 28.41], [4.05, 0.64, 27.3], [0.91, 3.86, 26.3], [-0.5, 1.37, 25.98], [1.13, 0.63, 24.9], [-0.09, 4.94, 23.93], [2.79, 4.95, 23.58], [4.07, 0.49, 22.45], [0.74, 3.76, 21.51], [4.96, 1.33, 20.83], [0.98, 0.54, 20.56], [-0.47, 4.9, 19.47], [-1.34, 4.24, 30.89], [-0.32, 3.16, 29.65], [1.45, 2.49, 28.86], [4.25, 2.43, 28.41], [2.6, 3.16, 27.3], [2.36, 1.34, 26.3], [-1.95, 3.89, 25.98], [-0.33, 3.15, 24.9], [1.35, 2.45, 23.94], [4.21, 2.41, 23.45], [2.47, 3.25, 22.45], [2.22, 1.26, 21.78], [3.66, 3.6, 20.83], [-0.51, 3.04, 19.7], [1.12, 2.14, 19.48]], "relaxed_positions_A": [[0.0, 1.68, 7.51], [2.91, 5.03, 9.94], [1.45, 0.84, 12.31], [-0.02, 1.66, 14.66], [2.88, 4.99, 17.1], [-1.45, 4.19, 7.51], [4.36, 2.51, 9.94], [0.0, 3.36, 12.31], [-1.47, 4.17, 14.65], [4.29, 2.45, 17.22], [2.91, 1.68, 7.51], [0.0, 5.03, 9.94], [4.36, 0.84, 12.31], [2.92, 1.67, 14.66], [-0.02, 5.0, 16.93], [1.46, 4.19, 7.51], [1.45, 2.51, 9.94], [2.91, 3.36, 12.31], [1.45, 4.18, 14.63], [1.43, 2.5, 16.95], [0.17, 1.76, 30.93], [1.19, 0.67, 29.69], [0.06, 5.05, 28.89], [2.85, 4.99, 28.45], [4.11, 0.68, 27.34], [0.97, 3.9, 26.34], [-0.44, 1.41, 26.02], [1.19, 0.67, 24.93], [-0.07, 4.98, 23.98], [2.79, 4.95, 23.74], [4.16, 0.53, 22.47], [0.81, 3.81, 21.63], [4.95, 1.36, 20.8], [0.99, 0.56, 20.62], [-0.47, 4.86, 19.48], [-1.29, 4.28, 30.93], [-0.26, 3.19, 29.69], [1.51, 2.53, 28.89], [4.31, 2.47, 28.45], [2.66, 3.2, 27.34], [2.42, 1.38, 26.34], [-1.89, 3.92, 26.02], [-0.27, 3.18, 24.93], [1.39, 2.46, 23.98], [4.3, 2.46, 23.51], [2.56, 3.31, 22.47], [2.25, 1.28, 21.79], [3.67, 3.58, 20.8], [-0.59, 3.0, 19.59], [1.09, 2.18, 19.49]], "largest_force_eV_per_A": 0.078}, "notes_on_the_results": {"known_limit": "A slab of a rutile whose metal atoms tend to pair can relax into the paired form, as MoO₂'s did throughout in one case, and the output doesn't test for that. "}, "run_times": ["structure search with the learned potential PET-MAD and D3 (50 atoms): 114 s on 16 vCPUs (AMD EPYC).", "r²SCAN+rVV10 relaxation of a slab in our DFT code, 3 runs (20 to 50 atoms): 34 to 86 s each on 16 vCPUs (AMD EPYC).", "r²SCAN+rVV10 single point of a slab in our DFT code, 3 runs (20 to 50 atoms): 15 to 143 s each on 16 vCPUs (AMD EPYC)."]}